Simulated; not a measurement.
{"formula": "NbZnAl2", "space_group": "I-4m2", "property": "relaxed structure and formation energy", "method": {"name": "r²SCAN", "program": "dft", "known_error": "On alloys and other crystals with few anions or none in our tests, it missed measured formation enthalpies by 0.05 eV per atom and volumes by 1.5% on average. Its competing phases and elements may have used any of our builds. Put on one zero, their energies agreed within 0.13 meV per atom in nine of ten, but about one magnetic run in fifty ended in another state."}, "notes": ["A learned potential took the relaxation's first steps, and DFT finished it. No distortion of lower symmetry was looked for, except any that an order of spins or orbitals brings, so the crystal may be unstable against one.", "The hull is built from a list of measured and predicted phases of these elements, in the same method. Most of those were relaxed by a learned potential and then loosely by DFT, which in a few left the potential's cell as it was.", "In our tests the cohesive energies of 22 transition metals missed by 0.4 eV per atom on average, and a compound carries its elements' errors in proportion.", "The states at the Fermi level are averaged over about 0.1 eV.", "A label such as Al1 counts that element's sites, in the structure's order.", "The formation energy is relative to bcc Nb, hcp Zn and fcc Al.", "Our list of phases has no other structure of this formula, so none was compared."], "structure": {"cell": {"a": 3.765, "c": 8.807}, "sites": [["Nb", "2a", 0, 0, 0], ["Zn", "2c", 0, 0.5, 0.25], ["Al", "2b", 0, 0, 0.5], ["Al", "2d", 0, 0.5, 0.75]], "relaxed_in": "r²SCAN", "before_relaxation": {"source": "a calculated one from the Alexandria database", "space_group": "I-4m2", "cell": {"a": 3.789, "c": 8.882}, "sites": [["Nb", "2a", 0, 0, 0], ["Zn", "2c", 0, 0.5, 0.25], ["Al", "2b", 0, 0, 0.5], ["Al", "2d", 0, 0.5, 0.75]]}}, "values": {"formation_energy_eV_per_atom": -0.311, "energy_above_hull_meV_per_atom": 95, "cohesive_energy_eV_per_atom": 4.08, "band_gap_eV": 0.0, "states_at_fermi_level_per_eV_per_atom": 0.35, "unenhanced_sommerfeld_coefficient_mJ_per_K2_per_mol_of_atoms": 0.83, "density_g_per_cm3": 5.65, "volume_Å3_per_atom": 15.6, "magnetic_order": "none", "dimensions_of_bonding": 3, "is_polar": false, "nearest_neighbours_Å": {"Nb–Al": 2.66, "Zn–Al": 2.66}, "neighbours": {"Nb": "8 Al (4 at 2.66 and 4 at 2.90 Å) and 4 Zn at 2.90 Å [cuboctahedron]", "Zn": "8 Al (4 at 2.66 and 4 at 2.90 Å) and 4 Nb at 2.90 Å [cuboctahedron]", "Al1": "4 Nb at 2.66 Å, 4 Zn at 2.90 Å and 4 Al at 2.90 Å [cuboctahedron]", "Al2": "4 Zn at 2.66 Å, 4 Nb at 2.90 Å and 4 Al at 2.90 Å [cuboctahedron]"}, "shortest_distances_of_other_pairs_Å": {"Nb–Nb": 3.76, "Zn–Zn": 3.76}, "lowest_mixture_of_other_formulas": [{"formula": "NbAl3", "space_group": "I4/mmm", "share_of_atoms": 0.5, "formation_energy_eV_per_atom": -0.481, "structure_is_from": "the Materials Project"}, {"formula": "NbZn2Al", "space_group": "P4/mmm", "share_of_atoms": 0.5, "formation_energy_eV_per_atom": -0.331, "structure_is_from": "OQMD"}], "energy_above_that_mixture_meV_per_atom": 95}, "notes_on_the_results": {"notes": ["No lower state came from starting with parallel or opposed spins."]}, "run_times": {"relaxation_and_ground_state": ["The learned potential PET-MAD, first guess at the structure, which DFT may not use (4 atoms): 10 s on 4 vCPUs (AMD EPYC).", "r²SCAN single point, 8 runs: from 6 s (4 atoms, 147 k-points, spin-polarised) to 26 s (8 atoms, 256 k-points, spin-polarised, light settings) on 4 vCPUs (Intel Xeon), summing to 1.8 min.", "r²SCAN relaxation (4 atoms, 600 k-points, 6 steps): 11 s on 4 vCPUs (Intel Xeon).", "r²SCAN relaxation (4 atoms, 3,888 k-points, 5 steps): 10 s on 16 vCPUs (Intel Xeon).", "r²SCAN single point with band energies (4 atoms, 864 k-points, bands at 336 k-points): 19 s on 4 vCPUs (Intel Xeon).", "Together these used 12 vCPU-minutes."]}}